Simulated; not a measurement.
{"formula": "Rb2LaMg3F12", "space_group": "R-3m", "property": "band gap", "method": {"name": "HSE06, without phonons or spin–orbit coupling", "program": "dft", "known_error": "We have no test on such magnets, and in our tests on 44 magnetic insulators of 3d metals HSE06 missed the measured gap by 0.7 eV on average."}, "notes": ["Coordinates of k are in the reciprocal axes of the conventional cell.", "The remaining notes are on the crystal's structure and ground state.", "r²SCAN can give a metal moments that are too large, or that the real one lacks, and can choose the wrong order."], "caution": "The crystal's structure or ground state is in some doubt; see the notes after the results.", "structure": {"cell": {"a": 7.457, "c": 16.513}, "sites": [["Rb", "6c", 0, 0, 0.3972], ["La", "3a", 0, 0, 0], ["Mg", "9d", 0.5, 0, 0.5], ["F", "18h", 0.1225, 0.8775, 0.1445], ["F", "18h", 0.1542, 0.8458, 0.7137]], "relaxed_in": "r²SCAN", "starting_structure": "a calculated one from the Alexandria database"}, "values": {"band_gap_eV": 0.19, "gap_type": "direct", "valence_top_at": "zone-boundary point k = (0.5, 0, 0.5)", "conduction_bottom_at": "zone-boundary point k = (0.5, 0, 0.5)", "least_direct_gap_eV": 0.19, "sizes_of_the_largest_moments_within_atomic_spheres_μB": {"F": 0.15}}, "ground_state": {"method": "r²SCAN", "program": "dft", "energy_above_hull_meV_per_atom": 82, "band_gap_eV": 0.0, "magnetic_order": "ferromagnetic", "kind_of_order_is_decided_in_this_method": false}, "notes_on_the_results": {"notes": ["Both edges belong to the minority spin.", "The remaining notes are on the crystal's structure and ground state.", "The ground state's Fermi level lies less than 0.1 eV below a gap of about 6.8 eV, with 1 hole between them for every 18 atoms. The crystal's carriers and moments are those of holes in its anions' p bands. A functional without exact exchange spreads such holes too far, and so can a hybrid on the same symmetric structure. A real crystal would probably trap them, on single anions or in bonds between two, and not be a magnetic metal."]}, "run_times": {"this_property": ["HSE06 single point with band energies, 2 runs (18 atoms, 4×4×4 k-mesh, spin-polarised): 84 s (bands at 3 k-points) and 91 s (bands at 5 k-points) on 16 vCPUs (Intel Xeon)."]}}